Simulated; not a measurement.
{"formula": "NaGdPdO3", "space_group": "C2/m", "property": "band gap", "method": {"name": "HSE06, without phonons or spin–orbit coupling", "program": "dft", "known_error": "We have no test on such crystals, and in our tests on nine compounds of Pd, Pt or Ir without moments, none an oxide, fluoride or chloride, HSE06 missed the measured gap by 0.3 eV on average, either way."}, "notes": ["HSE06's band edges were sought on its k-mesh, at points where the ground state's bands lie at or near their edges, and where its own levels pointed to a narrower gap. So a place that symmetry doesn't fix is usually taken from those bands, and is only rough.", "HSE06 with spin–orbit coupling isn't set up here for magnets.", "Coordinates of k are in the reciprocal axes of the conventional cell.", "The remaining notes are on the crystal's structure and ground state.", "r²SCAN can choose the wrong magnetic order, or give one to a crystal that really has none."], "structure": {"cell": {"a": 12.859, "b": 3.879, "c": 6.671, "beta": 105.58}, "sites": [["Na", "4i", 0.1514, 0, 0.0739], ["Gd", "4i", 0.1503, 0, 0.5866], ["Pd", "4i", 0.4965, 0, 0.758], ["O", "4i", 0.0049, 0, 0.2869], ["O", "4i", 0.3306, 0, 0.6483], ["O", "4i", 0.3402, 0, 0.1951]], "relaxed_in": "r²SCAN", "starting_structure": "a guess, made by putting other elements into a structure that a learned potential had relaxed, and scaling its cell"}, "values": {"band_gap_eV": 2.28, "gap_type": "indirect", "valence_top_at": "near k = (0.5, 0.3, 0)", "conduction_bottom_at": "zone-boundary point k = (1, 0, 0)", "least_direct_gap_eV": 2.66, "least_direct_gap_at": "zone-boundary point k = (1, 0, 0)", "band_gap_with_spin_orbit_eV": null}, "ground_state": {"method": "r²SCAN", "program": "dft", "energy_above_hull_meV_per_atom": 57, "band_gap_eV": 0.93, "magnetic_order": "antiferromagnetic"}, "run_times": {"this_property": ["HSE06 single point with band energies (12 atoms, 60 k-points, bands at 4 k-points, spin-polarised): 47 s on 16 vCPUs (Intel Xeon)."]}}